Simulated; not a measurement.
{"formula": "SrSbTeO6", "space_group": "P-31c", "property": "orbital make-up of the electronic states", "method": {"name": "r²SCAN, with Löwdin's projections of the states", "program": "our DFT code", "known_error": "In our tests on 61 crystals, our DFT code and VASP agreed within 0.05 eV on a centre and 1 point on a share nine times in ten, but another choice of orbitals often changes a share by 10 to 60% of itself, and typically moves a centre by 0.1 eV, or by 0.3 for an early metal's d and 0.7 for a metal's p."}, "notes": ["Our DFT code projects the states on free atoms' orbitals, made orthogonal by Löwdin's method, and our own script averages over energy, so counts and shares are approximate.", "A shell's centre is the mean energy of the middle 80% of its filled states, over all its element's atoms, and its marks are the means around their 10% and 90% points. Its count includes its share of the bonds, so a formally empty shell has one too.", "What a shell has below the lowest energy that is counted, as in the 2s bands of N, O and F, is left out, so its count can be short.", "Energies are from the valence-band top, and states are counted down to −12 eV, or −17 for Sb 5s and Te 5s. A shell may have gaps between its marks, so its centre is a mean and needn't be a level. Weight in a distant band can pull a mark far out, and the centre too.", "The shares of the highest filled and the lowest empty state are means over any states that are degenerate with them. Those within 0.3 eV can differ, since a flatter band nearby can outweigh that state.", "The rest of the states lies in shells that aren't named, such as most elements' outer s, or in no orbital, as between the atoms. Most metals' empty p shells aren't projected on, so their neighbours' counts and shares take in part of that weight.", "The empty d shell of Sr is projected on for the shares, and not for the counts.", "The d shell of Sr is wide enough to take in part of the neighbours' states, so its weight in the filled states can be too high.", "These states are calculated without spin–orbit coupling, which would split Sb 5p and Te 5p.", "The remaining notes are on the crystal's structure and ground state.", "r²SCAN can choose the wrong magnetic order, or give one to a crystal that really has none.", "By the formula's charges, its Sb or Te has a partly filled s shell, so in the real crystal those ions may split into two valences, and have no moments. In our tests the lowest forms of BaBiO₃, SrBiO₃ and BiO₂ had two Bi sites and no moments."], "caution": "The crystal's structure or ground state is in some doubt; see the notes after the results.", "structure": {"cell": {"a": 5.406, "c": 10.715}, "sites": [["Sr", "2b", 0, 0, 0], ["Sb", "2c", "1/3", "2/3", 0.25], ["Te", "2d", "2/3", "1/3", 0.25], ["O", "12i", 0.0085, 0.3806, 0.1459]], "relaxed_in": "r²SCAN", "starting_structure": "a calculated one from the Alexandria database"}, "values": {"filled_shells": {"Sb 5s": {"electrons_per_atom": 0.7, "centre_eV": -10.05, "lower_mark_eV": -12.6, "upper_mark_eV": -8.7}, "Sb 5p": {"electrons_per_atom": 1.0, "centre_eV": -6.81, "lower_mark_eV": -8.0, "upper_mark_eV": -5.4}, "Te 5s": {"electrons_per_atom": 1.3, "centre_eV": -10.11, "lower_mark_eV": -12.8, "upper_mark_eV": -0.1}, "Te 5p": {"electrons_per_atom": 1.5, "centre_eV": -7.27, "lower_mark_eV": -8.0, "upper_mark_eV": -5.7}, "O 2p": {"electrons_per_atom": 4.9, "centre_eV": -4.65, "lower_mark_eV": -7.6, "upper_mark_eV": -3.2}}, "shares_within_0.3_eV_of_the_valence_band_top_percent": {"O 2p": 60, "Te 5s": 29, "Sr 4d": 2, "Sb 5s": 1, "the rest": 7}, "shares_within_0.3_eV_of_the_conduction_band_bottom_percent": {"O 2p": 58, "Te 5s": 28, "Sr 4d": 3, "Sb 5s": 2, "the rest": 8}, "shares_of_the_highest_filled_state_percent": {"O 2p": 61, "Te 5s": 31, "Sr 4d": 3, "the rest": 4}, "shares_of_the_lowest_empty_state_percent": {"O 2p": 55, "Te 5s": 24, "Sb 5s": 4, "Sr 4d": 1, "the rest": 16}}, "ground_state": {"method": "r²SCAN", "program": "our DFT code", "energy_above_hull_meV_per_atom": 128, "magnetic_order": "antiferromagnetic"}, "notes_on_the_results": {"notes": ["The remaining notes are on the crystal's structure and ground state.", "The ground state's band edges weren't searched for again with spin–orbit coupling, so its gap with that may be too wide.", "In r²SCAN, a gap as narrow as this crystal's is often half the real one, or less."]}, "run_times": {"this_property": ["Our DFT code, r²SCAN single point with density of states, 2 runs (36 atoms, 54 k-points, 360-point k-mesh for the density of states, spin-polarised): 2.2 to 2.5 min each on 16 vCPUs (AMD EPYC).", "Of these, the runs added for the analysis of the shells (methods run: r²SCAN) used 39 vCPU-minutes.", "Of these, the runs added for the analysis of the band edges (methods run: r²SCAN) used 36 vCPU-minutes.", "A calculation may also rest on runs that weren't added for it."]}}